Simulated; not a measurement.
{"formula": "Ag4I3Br", "space_group": "I-42m", "property": "band gap under pressure", "method": {"name": "r²SCAN+rVV10, from cells of slightly less and more volume with the shape and atoms relaxed, at 0 K", "program": "dft", "known_error": "In our tests of r²SCAN on nine mostly stiff crystals without moments, the gap's dE/d ln V was on average 1.0 eV from the measured one and its dE/dP 7 meV per GPa, though a soft crystal's error per GPa can be many times that."}, "notes": ["The slopes leave out spin–orbit coupling, which can change them.", "The remaining notes are on the crystal's structure and ground state.", "r²SCAN+rVV10 puts Cu's and Ag's filled d levels too high, so such a compound's gap is typically 1 to 2 eV too narrow, and can close.", "With spin–orbit coupling a gap in r²SCAN+rVV10 is usually too narrow, so it needn't be nearer the real one than the gap without."], "caution": "Some of these results are doubtful; see the notes after them.", "structure": {"cell": {"a": 6.435, "c": 12.868}, "sites": [["Ag", "8i", 0.2425, 0.2425, 0.3783], ["I", "2a", 0, 0, 0], ["I", "4d", 0, 0.5, 0.25], ["Br", "2b", 0, 0, 0.5]], "relaxed_in": "r²SCAN+rVV10", "starting_structure": "a calculated one from the Open Quantum Materials Database"}, "values": {"gap_slope_with_pressure_meV_per_GPa": -10.5, "gap_slope_with_log_volume_eV": 0.35, "least_direct_gap_slope_with_log_volume_eV": 0.35, "hydrostatic_bulk_modulus_GPa": 33.1}, "ground_state": {"method": "r²SCAN+rVV10", "program": "dft", "energy_above_hull_meV_per_atom": 37, "band_gap_eV": 1.65, "band_gap_with_spin_orbit_eV": 1.47, "magnetic_order": "none"}, "notes_on_the_results": {"notes": ["With 2% less and more volume (steps of 0.02 in ln V), and the shape and atoms relaxed, the pressure changes by +0.70 and −0.63 GPa, which is a bulk modulus of 33.1 GPa. Each 1% of volume changes a by 0.33% and c by 0.33%.", "The r²SCAN+rVV10 gap changes by −7 meV when squeezed and by +7 meV when stretched, so dE/d ln V is 0.35 eV and dE/dP is −10.5 meV per GPa.", "The gap stays direct, so the least direct gap has nearly the same slope.", "A slope of under 1 eV in the volume is within the method's error, so even its sign is unsure."]}, "run_times": {"this_property": ["r²SCAN+rVV10 relaxation in a fixed cell, 5 runs (8 atoms, 147 k-points): from 7 s (1 step) to 14 s (2 steps) on 16 vCPUs (Intel Xeon), summing to 47 s.", "r²SCAN+rVV10 single point with band energies, 3 runs (8 atoms, 32 k-points, bands at 31 k-points): 27 s each on 4 vCPUs (Intel Xeon), summing to 81 s.", "Together these used 18 vCPU-minutes."]}}